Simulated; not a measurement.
{"subject": "A step of wet etching: the Si–Si bond of SiHF–Si on an edge of a ten-atom cage cut from silicon and capped with H, as on a (100) face, attacked in water by water, helped by H₃PO₄, with 3 further water molecules", "context": "The cluster is a free molecule that stands for one site of silicon, with no lattice to hold it. The etchant is met in hot phosphoric acid. Clusters and etchants are crossed systematically, so this needn't be a workable etch, and one step's rate isn't a film's etch rate.", "cluster_smiles": "F[SiH:1]1[SiH]2[SiH2][SiH]3[SiH2][SiH]([SiH2]2)[SiH2][SiH:2]1[SiH2]3", "etchant_smiles": "[OH2:3].OP(O)(O)=O", "numbered_atoms": "1 is the centre, 2 leaves it, and 3 or an atom like it attacks. Protons on N, O, S and halogens are free to move, so the names are of the starting forms.", "total_charge": 0, "method": {"search": "A learned potential (OrbMol-v2), with a correction for the solvent that we fitted to DFT, searched at random for the complexes, intermediates and saddles, with protons passing directly or by way of the other molecules. It kept only paths on which the named etchant breaks the named bond, though a water may bind the centre too, and which leave the cluster's other bonds whole. So an attack by another of the molecules, on another bond or on a capping group may be faster. Most of that search ran on a quicker network that we taught to copy the potential, which then refined the lowest. All structures are closed shells, so no path by way of radicals, or of the solid's own electrons and holes, was searched.", "structures_and_vibrations": "B3LYP-D4 in PySCF, in a C-PCM continuum of water with SMD's radii (but at least 2 Å for metals), then converged the lowest candidates, followed each saddle downhill to both its ends by relaxations in short steps, and gave the vibrations, by differences of its forces. Its basis is def2-SVP on H to F, and def2-TZVP on heavier atoms without the main groups' f functions, with diffuse functions on N, chalcogens and halogens. Every structure, vibration and energy here is from DFT or beyond. ", "energies": "Final energies are single points by PySCF, in the def2-TZVPD basis with density fitting, in SMD's continuum of water at 25 °C, with SMD18's radii for Br and I and at least 2 Å for each metal. Elements past Kr have def2's scalar-relativistic core potentials, and there is no other relativity, no spin–orbit coupling and no counterpoise correction. The second continuum is C-PCM, with 1.2 times the van der Waals radii (1.32 Å for H, and at least 2.4 Å for metals) and no surface tensions. The values in a vacuum are on the same structures. There most ions with two or more negative charges don't bind their last electrons, which only the basis holds in. CCSD(T) is a composite estimate of its basis limit in a vacuum, with ωB97M-V's solvation energy added: Hartree–Fock in quadruple zeta, MP2's correlation extrapolated from triple and quadruple zeta (both by PySCF), and Psi4's DLPNO-CCSD(T) less its local MP2 in triple zeta, with its normal cut-offs, but for a tight one on pairs and looser ones on triples. The bases are jun-cc-pV(n+d)Z for H, B to F and Al to Cl, cc-pwCVnZ for the d block, and aug-cc-pwCVnZ less its highest diffuse shell for the heavier p block, with core potentials from Cu on. The d block's outer cores and the heavier p block's d shells are correlated, and other cores are frozen. On 14 small reactions of ours, the local approximation was 0.014 eV (0.6% of their mean size) from canonical CCSD(T) on average, and at most 0.04 eV (3%), and bound every complex a little too weakly.", "charges_and_bond_orders": "Charges, Wiberg's bond orders (both in intrinsic atomic orbitals) and frontier levels are ωB97M-V's in SMD. Atoms are numbered by their lines in that point's own structure, and angles are in degrees.", "free_energies": "A free energy adds to each method's energy the zero-point and thermal terms of a rigid rotor and harmonic oscillator, with Grimme's free-rotor entropy for soft modes, at 1 mol/L. Each state is the lowest arrangement that was found for it, with no symmetry number or entropy of conformers, so values are for one bond. Changes of conformer and of hydrogen bonds, the moves of protons away from an intermediate's centre or within the reactants' and products' complexes, and a metal's uptake of water are all taken to be fast.", "barriers_and_rates": "The barrier is the largest rise in free energy along the path, from the separate reactants, their complex, or any intermediate that is reached before that rise's top. B3LYP-D4, with estimated thermal terms, judges which minima off the path are so reached. But where such a minimum seemed deep enough to raise the barrier, and its way in lay within about 30 kJ/mol of that top, ωB97M-V at 25 °C settles it for all methods. Every method's barrier is along the path that is lowest by ωB97M-V, which needn't be its own lowest. Rates are Eyring's, with no tunnelling or recrossing. The continuum is that of pure water at 25 °C at every temperature, which is a rough stand-in for a hot or concentrated bath, and its own entropy is counted in the energy. Bringing molecules together costs a gas's entropy here, so a barrier from the separate reactants probably grows too fast with temperature, by roughly 15 kJ/mol in 100 K, and these rates give no reliable activation energy."}, "known_errors": "These calculations missed their check against measurements, in every method. On 31 measured rates of molecules in water, ωB97M-V's barriers are 13 kJ/mol (17%) off on average, which is over a hundredfold in rate. It orders 49 of 53 clearly different pairs of molecules' rates rightly, but its differences are about as far off as the measured ones are large. Against 19 etch rates of Si, Ge and their compounds, each taken as one site's barrier, it's 27 kJ/mol (30%) off, and orders only 16 of 21 clear pairs rightly, so it doesn't predict selectivities. Its 22 activation energies are 30 kJ/mol (51%) too low on average. No molecule tested an oxidation, fluoride's attack on Si, or any bond of Si or Ge but Si–O, and nothing tested HfO₂, ZrO₂, a low-k film or any III–V compound but AlN. For Si–Si and Si–H bonds, ωB97M-V's barriers are 4 kJ/mol (5%) off on average against five etch rates of silicon, in baths with no oxidant. Water's own path also runs in such a bath, so a barrier above water's doesn't mean that this etchant slows the step. In our own tests, three new searches in place of the one, with an earlier and less thorough way of following them up, moved 102 barriers by 4 kJ/mol (6%) on average, 13 of them by over 10, and by at most 26. Converging and vibrating the structures again in a triple-zeta basis on every atom moved 21 smaller cases' barriers by 1.2 kJ/mol (1.4%) on average, and by at most 4. The forces leave out the grid's response. Adding it, on a finer grid, moved 34 structures' free energies by 0.3 kJ/mol on average (0.4% of a typical barrier), and by at most 3.", "separate_reactants": {"about": "The zero of every level is the cluster alone at 1 mol/L, and the etchant together with its waters at 1 mol/L, each in the continuum.", "cluster": {"centre": "Si2", "centre's_charge": 0.78, "centre's_neighbours": [{"atoms": "Si2–Si10", "group": "SiH(Si)(Si), which leaves", "length_ang": 2.346, "bond_order": 0.96, "charge": -0.01}, {"atoms": "Si2–F1", "group": "F", "length_ang": 1.648, "bond_order": 0.6, "charge": -0.59, "hydrogen_bonds_accepted": 0, "angle_from_the_leaving_atom": 109}, {"atoms": "Si2–Si3", "group": "SiH(Si)(Si)", "length_ang": 2.346, "bond_order": 0.96, "charge": -0.01, "angle_from_the_leaving_atom": 111}, {"atoms": "Si2–H12", "group": "H", "length_ang": 1.487, "bond_order": 0.92, "charge": -0.13, "angle_from_the_leaving_atom": 111}], "highest_filled_eV": -9.369, "lowest_empty_eV": 0.244}, "etchant_with_its_waters": {"molecules": "H₃PO₄ + 4 H₂O", "highest_filled_eV": -11.133}}, "mechanism": "associative: the centre takes a new group, and the bond breaks afterwards", "lowest_path_found": [{"point": "the reactants' complex", "molecules": "Si₁₀H₁₅F + H₃PO₄ + 4 H₂O", "free_energy_at_25_C_kJ_per_mol": {"ωB97M-V": 21.9, "PBE0-D3(BJ)": 28.2, "r²SCAN-D4": 32.7, "LC-ωPBE-D3(BJ)": 19.7, "ωB97M-V in C-PCM": 33.4}, "energy_without_thermal_terms_by_ωB97M-V_kJ_per_mol": -42.0, "centre": "Si2", "centre's_charge": 0.77, "centre's_neighbours": [{"atoms": "Si2–Si10", "group": "SiH(Si)(Si), which leaves", "length_ang": 2.344, "bond_order": 0.96, "charge": 0.01}, {"atoms": "Si2–F1", "group": "F", "length_ang": 1.684, "bond_order": 0.53, "charge": -0.62, "hydrogen_bonds_accepted": 0, "angle_from_the_leaving_atom": 101}, {"atoms": "Si2–Si3", "group": "SiH(Si)(Si)", "length_ang": 2.344, "bond_order": 0.96, "charge": 0.02, "angle_from_the_leaving_atom": 112}, {"atoms": "Si2–H21", "group": "H", "length_ang": 1.475, "bond_order": 0.92, "charge": -0.13, "angle_from_the_leaving_atom": 119}]}, {"point": "saddle 1", "what": "Between the two ends of its descents, Si2–O12 forms and H36 moves from O12 to O18.", "unstable_mode_per_cm": "90i", "that_mode_mostly_changes": ["Si2–O12", "O18–H36"], "free_energy_at_25_C_kJ_per_mol": {"ωB97M-V": 78.3, "PBE0-D3(BJ)": 78.0, "r²SCAN-D4": 75.6, "LC-ωPBE-D3(BJ)": 78.8, "ωB97M-V in C-PCM": 85.3}, "energy_without_thermal_terms_by_ωB97M-V_kJ_per_mol": 20.5, "centre": "Si2", "centre's_charge": 0.82, "centre's_neighbours": [{"atoms": "Si2–Si10", "group": "SiH(Si)(Si), which leaves", "length_ang": 2.383, "bond_order": 0.9, "charge": -0.01}, {"atoms": "Si2–F1", "group": "F", "length_ang": 1.741, "bond_order": 0.45, "charge": -0.6, "hydrogen_bonds_accepted": 1, "angle_from_the_leaving_atom": 88}, {"atoms": "Si2–Si3", "group": "SiH(Si)(Si)", "length_ang": 2.344, "bond_order": 0.95, "charge": -0.01, "angle_from_the_leaving_atom": 108}, {"atoms": "Si2–O12", "group": "OH₂", "length_ang": 1.942, "bond_order": 0.41, "charge": -0.68, "hydrogen_bonds_accepted": 1, "angle_from_the_leaving_atom": 147}, {"atoms": "Si2–H21", "group": "H", "length_ang": 1.512, "bond_order": 0.84, "charge": -0.2, "angle_from_the_leaving_atom": 95}], "other_changing_bonds": [{"atoms": "O12–H36", "length_ang": 1.05, "bond_order": 0.61}, {"atoms": "O18–H36", "length_ang": 1.467, "bond_order": 0.22}]}, {"point": "intermediate 1", "what": "an adduct", "molecules": "Si₁₀H₁₆OF⁻ + H₄PO₄⁺ + 3 H₂O", "free_energy_at_25_C_kJ_per_mol": {"ωB97M-V": 63.1, "PBE0-D3(BJ)": 57.2, "r²SCAN-D4": 53.7, "LC-ωPBE-D3(BJ)": 64.4, "ωB97M-V in C-PCM": 72.9}, "energy_without_thermal_terms_by_ωB97M-V_kJ_per_mol": 4.6, "centre": "Si2", "centre's_charge": 0.96, "centre's_neighbours": [{"atoms": "Si2–Si10", "group": "SiH(Si)(Si), which leaves", "length_ang": 2.497, "bond_order": 0.76, "charge": -0.14}, {"atoms": "Si2–F1", "group": "F", "length_ang": 1.796, "bond_order": 0.37, "charge": -0.64, "hydrogen_bonds_accepted": 1, "angle_from_the_leaving_atom": 171}, {"atoms": "Si2–Si3", "group": "SiH(Si)(Si)", "length_ang": 2.362, "bond_order": 0.91, "charge": -0.04, "angle_from_the_leaving_atom": 97}, {"atoms": "Si2–O20", "group": "OH", "length_ang": 1.729, "bond_order": 0.63, "charge": -0.81, "hydrogen_bonds_accepted": 1, "angle_from_the_leaving_atom": 92}, {"atoms": "Si2–H21", "group": "H", "length_ang": 1.494, "bond_order": 0.86, "charge": -0.19, "angle_from_the_leaving_atom": 87}]}, {"point": "saddle 2", "what": "Between the two ends of its descents, Si2–Si10 breaks.", "unstable_mode_per_cm": "51i", "that_mode_mostly_changes": ["Si2–Si10"], "free_energy_at_25_C_kJ_per_mol": {"ωB97M-V": 81.5, "PBE0-D3(BJ)": 83.8, "r²SCAN-D4": 81.2, "LC-ωPBE-D3(BJ)": 97.3, "ωB97M-V in C-PCM": 91.6}, "energy_without_thermal_terms_by_ωB97M-V_kJ_per_mol": 25.0, "centre": "Si2", "centre's_charge": 1.26, "centre's_neighbours": [{"atoms": "Si2–Si10", "group": "SiH(Si)(Si), which leaves", "length_ang": 3.521, "bond_order": 0.1, "charge": -0.44}, {"atoms": "Si2–F1", "group": "F", "length_ang": 1.647, "bond_order": 0.59, "charge": -0.58, "hydrogen_bonds_accepted": 1, "angle_from_the_leaving_atom": 168}, {"atoms": "Si2–Si3", "group": "SiH(Si)(Si)", "length_ang": 2.347, "bond_order": 0.93, "charge": -0.05, "angle_from_the_leaving_atom": 85}, {"atoms": "Si2–O20", "group": "OH", "length_ang": 1.671, "bond_order": 0.69, "charge": -0.85, "hydrogen_bonds_accepted": 1, "angle_from_the_leaving_atom": 70}, {"atoms": "Si2–H21", "group": "H", "length_ang": 1.48, "bond_order": 0.88, "charge": -0.17, "angle_from_the_leaving_atom": 76}]}, {"point": "intermediate 2", "what": "an intermediate with the bond broken and a new group on the centre", "molecules": "Si₁₀H₁₆OF⁻ + H₄PO₄⁺ + 3 H₂O", "free_energy_at_25_C_kJ_per_mol": {"ωB97M-V": 76.7, "PBE0-D3(BJ)": 77.6, "r²SCAN-D4": 70.3, "LC-ωPBE-D3(BJ)": 92.4, "ωB97M-V in C-PCM": 84.5}, "energy_without_thermal_terms_by_ωB97M-V_kJ_per_mol": 27.6, "centre": "Si2", "centre's_charge": 1.29, "centre's_neighbours": [{"atoms": "Si2–Si10", "group": "SiH(Si)(Si), which leaves", "length_ang": 4.248, "bond_order": 0, "charge": -0.36}, {"atoms": "Si2–F1", "group": "F", "length_ang": 1.646, "bond_order": 0.59, "charge": -0.58, "hydrogen_bonds_accepted": 1, "angle_from_the_leaving_atom": 119}, {"atoms": "Si2–Si3", "group": "SiH(Si)(Si)", "length_ang": 2.34, "bond_order": 0.94, "charge": -0.06, "angle_from_the_leaving_atom": 76}, {"atoms": "Si2–O20", "group": "OH", "length_ang": 1.647, "bond_order": 0.76, "charge": -0.87, "hydrogen_bonds_accepted": 1, "angle_from_the_leaving_atom": 39}, {"atoms": "Si2–H21", "group": "H", "length_ang": 1.481, "bond_order": 0.88, "charge": -0.17, "angle_from_the_leaving_atom": 131}]}, {"point": "saddle 3", "what": "Between the two ends of its descents, H37 moves from O12 to Si10, H39 moves from O15 to O12 and H42 moves from O18 to O17.", "unstable_mode_per_cm": "734i", "that_mode_mostly_changes": ["O12–H37", "Si10–H37"], "free_energy_at_25_C_kJ_per_mol": {"ωB97M-V": 90.7, "PBE0-D3(BJ)": 85.3, "r²SCAN-D4": 72.4, "LC-ωPBE-D3(BJ)": 102.3, "ωB97M-V in C-PCM": 107.3}, "energy_without_thermal_terms_by_ωB97M-V_kJ_per_mol": 41.5, "centre": "Si2", "centre's_charge": 1.29, "centre's_neighbours": [{"atoms": "Si2–Si10", "group": "SiH(Si)(Si), which leaves", "length_ang": 4.055, "bond_order": 0, "charge": -0.25}, {"atoms": "Si2–F1", "group": "F", "length_ang": 1.638, "bond_order": 0.6, "charge": -0.6, "hydrogen_bonds_accepted": 0, "angle_from_the_leaving_atom": 93}, {"atoms": "Si2–Si3", "group": "SiH(Si)(Si)", "length_ang": 2.351, "bond_order": 0.92, "charge": -0.06, "angle_from_the_leaving_atom": 82}, {"atoms": "Si2–O12", "group": "OH", "length_ang": 1.634, "bond_order": 0.8, "charge": -0.91, "hydrogen_bonds_accepted": 2, "angle_from_the_leaving_atom": 43}, {"atoms": "Si2–H21", "group": "H", "length_ang": 1.484, "bond_order": 0.89, "charge": -0.17, "angle_from_the_leaving_atom": 151}], "other_changing_bonds": [{"atoms": "Si10–H37", "length_ang": 1.888, "bond_order": 0.47}, {"atoms": "O12–H37", "length_ang": 1.195, "bond_order": 0.43}, {"atoms": "O12–H39", "length_ang": 1.562, "bond_order": 0.16}, {"atoms": "O15–H39", "length_ang": 1.02, "bond_order": 0.66}, {"atoms": "O17–H42", "length_ang": 1.391, "bond_order": 0.27}, {"atoms": "O18–H42", "length_ang": 1.078, "bond_order": 0.56}]}, {"point": "the products' complex", "molecules": "Si₁₀H₁₇OF + H₃PO₄ + 3 H₂O", "free_energy_at_25_C_kJ_per_mol": {"ωB97M-V": -53.1, "PBE0-D3(BJ)": -33.3, "r²SCAN-D4": -47.1, "LC-ωPBE-D3(BJ)": -42.7, "ωB97M-V in C-PCM": -50.9}, "energy_without_thermal_terms_by_ωB97M-V_kJ_per_mol": -108.3, "centre": "Si2", "centre's_charge": 1.29, "centre's_neighbours": [{"atoms": "Si2–Si10", "group": "SiH₂(Si)(Si), which leaves", "length_ang": 4.421, "bond_order": 0, "charge": 0.22}, {"atoms": "Si2–F1", "group": "F", "length_ang": 1.634, "bond_order": 0.6, "charge": -0.59, "hydrogen_bonds_accepted": 0}, {"atoms": "Si2–Si3", "group": "SiH(Si)(Si)", "length_ang": 2.35, "bond_order": 0.93, "charge": -0.05}, {"atoms": "Si2–O20", "group": "OH", "length_ang": 1.641, "bond_order": 0.78, "charge": -0.87, "hydrogen_bonds_accepted": 2}, {"atoms": "Si2–H21", "group": "H", "length_ang": 1.481, "bond_order": 0.89, "charge": -0.17}]}], "barrier": {"at_25_C_kJ_per_mol": {"ωB97M-V": 90.7, "PBE0-D3(BJ)": 85.3, "r²SCAN-D4": 81.2, "LC-ωPBE-D3(BJ)": 102.3, "ωB97M-V in C-PCM": 107.3}, "range_over_the_methods_kJ_per_mol": 26.1, "that_range_as_percent_of_ωB97M-V's_barrier": 29, "by_ωB97M-V_it_runs": "from the separate reactants to saddle 3", "its_parts_by_ωB97M-V_kJ_per_mol": {"energy_in_a_vacuum": 65.4, "the_continuum": -23.9, "zero_point_energy": -10.0, "thermal_enthalpy": -1.8, "minus_T_times_entropy": 61.0}, "the_same_rise_by_the_structures'_B3LYP-D4_kJ_per_mol": 97.6}, "rates": [{"celsius": 25, "barrier_by_ωB97M-V_kJ_per_mol": 90.7, "log10_of_the_rate_per_second_with_1_mol_per_L_of_etchant": {"ωB97M-V": -3.1, "PBE0-D3(BJ)": -2.1, "r²SCAN-D4": -1.4, "LC-ωPBE-D3(BJ)": -5.1, "ωB97M-V in C-PCM": -6.0}, "log10_of_the_dilute_rate_constant_from_the_separate_reactants_by_ωB97M-V_L_per_mol_s": -3.1}, {"celsius": 80, "barrier_by_ωB97M-V_kJ_per_mol": 102.8, "log10_of_the_rate_per_second_with_1_mol_per_L_of_etchant": {"ωB97M-V": -2.3, "PBE0-D3(BJ)": -1.5, "r²SCAN-D4": -0.9, "LC-ωPBE-D3(BJ)": -4.1, "ωB97M-V in C-PCM": -4.8}}, {"celsius": 160, "barrier_by_ωB97M-V_kJ_per_mol": 120.7, "log10_of_the_rate_per_second_with_1_mol_per_L_of_etchant": {"ωB97M-V": -1.6, "PBE0-D3(BJ)": -0.9, "r²SCAN-D4": -0.3, "LC-ωPBE-D3(BJ)": -3.0, "ωB97M-V in C-PCM": -3.6}}], "another_path": {"mechanism": "associative: the centre takes a new group, and the bond breaks afterwards", "points": ["the reactants' complex", "saddle 1", "intermediate 1", {"point": "saddle 4", "what": "Between the two ends of its descents, Si2–Si10 breaks, H38 moves from O13 to O20 and H46 moves from O20 to Si10.", "unstable_mode_per_cm": "44i", "that_mode_mostly_changes": ["Si2–Si10", "Si10–H46"], "free_energy_at_25_C_kJ_per_mol": {"ωB97M-V": 101.6, "PBE0-D3(BJ)": 103.1, "r²SCAN-D4": 98.6, "LC-ωPBE-D3(BJ)": 121.2, "ωB97M-V in C-PCM": 113.5}, "energy_without_thermal_terms_by_ωB97M-V_kJ_per_mol": 42.2, "centre": "Si2", "centre's_charge": 1.26, "centre's_neighbours": [{"atoms": "Si2–Si10", "group": "SiH(Si)(Si), which leaves", "length_ang": 3.646, "bond_order": 0.08, "charge": -0.41}, {"atoms": "Si2–F1", "group": "F", "length_ang": 1.641, "bond_order": 0.6, "charge": -0.58, "hydrogen_bonds_accepted": 0, "angle_from_the_leaving_atom": 163}, {"atoms": "Si2–Si3", "group": "SiH(Si)(Si)", "length_ang": 2.343, "bond_order": 0.94, "charge": -0.05, "angle_from_the_leaving_atom": 84}, {"atoms": "Si2–O20", "group": "OH", "length_ang": 1.682, "bond_order": 0.67, "charge": -0.84, "hydrogen_bonds_accepted": 2, "angle_from_the_leaving_atom": 63}, {"atoms": "Si2–H21", "group": "H", "length_ang": 1.479, "bond_order": 0.88, "charge": -0.17, "angle_from_the_leaving_atom": 81}], "other_changing_bonds": [{"atoms": "Si10–H46", "length_ang": 2.292, "bond_order": 0.14}], "other_imaginary_modes_counted_as_real_per_cm": ["14i"]}, "the products' complex"], "barrier_at_25_C_kJ_per_mol": {"ωB97M-V": 101.6, "PBE0-D3(BJ)": 103.1, "r²SCAN-D4": 98.6, "LC-ωPBE-D3(BJ)": 121.2, "ωB97M-V in C-PCM": 113.5}}, "other_minima": [{"point": "intermediate 3", "what": "an adduct", "molecules": "Si₁₀H₁₈PO₄F + 4 H₂O", "free_energy_at_25_C_kJ_per_mol": {"ωB97M-V": 16.2, "PBE0-D3(BJ)": 22.3, "r²SCAN-D4": 28.7, "LC-ωPBE-D3(BJ)": 11.1, "ωB97M-V in C-PCM": 28.4}, "energy_without_thermal_terms_by_ωB97M-V_kJ_per_mol": -43.2, "centre": "Si2", "centre's_charge": 0.76, "centre's_neighbours": [{"atoms": "Si2–Si10", "group": "SiH(Si)(Si), which leaves", "length_ang": 2.344, "bond_order": 0.96, "charge": 0.02}, {"atoms": "Si2–F1", "group": "F", "length_ang": 1.688, "bond_order": 0.52, "charge": -0.63, "hydrogen_bonds_accepted": 0, "angle_from_the_leaving_atom": 101}, {"atoms": "Si2–Si3", "group": "SiH(Si)(Si)", "length_ang": 2.344, "bond_order": 0.96, "charge": 0.02, "angle_from_the_leaving_atom": 112}, {"atoms": "Si2–O13", "group": "O(P)", "length_ang": 2.444, "bond_order": 0.15, "charge": -1.0, "hydrogen_bonds_accepted": 0, "angle_from_the_leaving_atom": 82}, {"atoms": "Si2–H21", "group": "H", "length_ang": 1.477, "bond_order": 0.92, "charge": -0.13, "angle_from_the_leaving_atom": 119}]}], "net_reaction": {"about": "That bond's reaction with the neutral reagent, between separate molecules in the continuum with no explicit water, each at 1 mol/L but for water, which is pure. Against eight measured equilibria, ωB97M-V's net reactions are 28 kJ/mol (109%) too favourable for the four in which HF replaces a borate's OH, and 6 (47%) off on average for the rest.", "smiles": "F[SiH]1[SiH]2[SiH2][SiH]3[SiH2][SiH]([SiH2]2)[SiH2][SiH]1[SiH2]3 + O >> O[SiH](F)[SiH]1[SiH2][SiH]2[SiH2][SiH2][SiH2][SiH]([SiH2]2)[SiH2]1", "free_energy_at_25_C_kJ_per_mol": {"ωB97M-V": -62.8, "PBE0-D3(BJ)": -40.2, "r²SCAN-D4": -54.9, "LC-ωPBE-D3(BJ)": -47.4, "CCSD(T)": -52.9, "ωB97M-V in C-PCM": -64.9}, "energy_without_thermal_terms_by_ωB97M-V_kJ_per_mol": -86.9}, "other_saddles_or_held_points": {"about": "These are the structures' own B3LYP-D4 energies, with no thermal terms, above the reactants' complex. None is on the paths above.", "list": [{"between": ["the reactants' complex", "intermediate 3"], "is_a_saddle": true, "energy_kJ_per_mol": 18.3, "changing_bonds_ang": ["Si–O 2.31", "O–H 1.28", "O–H 1.14"]}, {"between": ["the reactants' complex", "an adduct"], "is_a_saddle": false, "energy_kJ_per_mol": 25.2, "changing_bonds_ang": ["Si–O 3.37"]}, {"between": ["the reactants' complex", "intermediate 2"], "is_a_saddle": true, "energy_kJ_per_mol": 98.0, "changing_bonds_ang": ["Si–Si 3.41", "O–H 1.02", "O–H 1.56"]}, {"between": ["intermediate 2", "an adduct"], "is_a_saddle": true, "energy_kJ_per_mol": 106.5, "changing_bonds_ang": ["Si–Si 2.98", "O–H 1.37", "O–H 1.08"]}]}, "starts_in_the_search": 9504, "series": ["A bond on an edge of a ten-atom cage cut from silicon and capped with H, as on a (100) face, in which what changes is the centre's groups", "SiHF–Si on an edge of a ten-atom cage cut from silicon and capped with H, as on a (100) face with each etchant"], "structures_ang": {"the separate cluster": ["F -0.754 -3.280 1.879", "Si 0.058 -1.846 1.924", "Si 1.551 -1.776 0.116", "Si 2.694 0.276 0.204", "Si 1.166 2.051 0.071", "Si -0.038 1.891 -1.937", "Si -1.201 -0.147 -2.011", "Si 0.331 -1.922 -1.885", "Si -2.692 -0.261 -0.201", "Si -1.504 -0.098 1.818", "Si -0.322 1.932 1.881", "H 0.779 -1.851 3.225", "H 2.516 -2.908 0.225", "H 3.473 0.363 1.470", "H 3.652 0.344 -0.934", "H 1.904 3.347 0.119", "H -1.000 3.023 -2.037", "H 0.899 1.978 -3.092", "H -1.965 -0.242 -3.289", "H -0.391 -3.223 -1.938", "H 1.267 -1.865 -3.041", "H -3.677 0.852 -0.287", "H -3.442 -1.546 -0.240", "H -2.432 -0.191 2.981", "H -1.295 3.058 1.814", "H 0.423 2.041 3.166"], "the reactants' complex": ["F 2.951 -2.434 -0.523", "Si 1.442 -1.773 -0.175", "Si 1.719 -1.170 2.074", "Si 3.876 -0.241 2.197", "Si 4.012 1.621 0.767", "Si 2.425 3.214 1.453", "Si 0.265 2.295 1.319", "Si 0.220 0.475 2.795", "Si -0.079 1.763 -0.937", "Si 1.418 0.090 -1.597", "Si 3.576 1.010 -1.462", "O -1.796 -1.499 -3.383", "O -0.899 -0.957 0.265", "P -2.253 -1.556 0.162", "O -2.266 -3.123 0.089", "O -3.048 -1.012 -1.103", "O -3.203 -1.284 1.366", "O -1.413 -3.997 -2.197", "O -4.290 1.537 -0.809", "O -3.832 1.147 1.838", "H 0.589 -2.932 -0.498", "H 1.649 -2.373 2.956", "H 4.176 0.205 3.588", "H 4.912 -1.243 1.818", "H 5.378 2.217 0.858", "H 2.722 3.638 2.851", "H 2.525 4.422 0.586", "H -0.726 3.324 1.755", "H -1.147 -0.046 3.035", "H 0.716 0.987 4.108", "H 0.267 2.996 -1.709", "H -1.489 1.448 -1.259", "H 1.136 -0.328 -3.005", "H 4.606 0.039 -1.928", "H 3.686 2.223 -2.322", "H -2.347 -1.448 -4.181", "H -0.999 -0.981 -3.585", "H -3.398 -0.300 1.593", "H -1.894 -3.512 -0.778", "H -2.567 -1.116 -1.979", "H -0.467 -4.209 -2.158", "H -1.470 -3.170 -2.728", "H -3.723 2.212 -1.212", "H -3.854 0.687 -1.027", "H -4.000 1.451 0.908", "H -3.108 1.700 2.170"], "saddle 1": ["F -0.330 -0.298 1.360", "Si -1.065 -1.358 0.191", "Si -0.843 -0.216 -1.843", "Si 1.154 1.008 -1.967", "Si 2.986 -0.431 -1.665", "Si 2.985 -1.994 -3.418", "Si 1.005 -3.256 -3.369", "Si -0.826 -1.803 -3.576", "Si 0.852 -4.377 -1.314", "Si 0.819 -2.799 0.423", "Si 2.829 -1.590 0.372", "O -2.640 -0.591 1.029", "O 0.459 2.172 1.824", "P -0.704 3.240 1.946", "O 0.058 4.584 2.161", "O -1.340 3.435 0.531", "O -1.692 2.885 3.003", "O -2.657 0.418 3.333", "O 1.283 4.902 4.418", "O -3.447 2.032 0.067", "H -2.037 -2.468 -0.143", "H -1.998 0.700 -2.080", "H 1.183 2.096 -0.955", "H 1.264 1.647 -3.310", "H 4.253 0.357 -1.716", "H 4.161 -2.901 -3.291", "H 3.102 -1.290 -4.726", "H 1.003 -4.230 -4.500", "H -2.093 -2.587 -3.562", "H -0.753 -1.099 -4.888", "H -0.390 -5.202 -1.297", "H 2.004 -5.312 -1.171", "H 0.753 -3.544 1.720", "H 2.882 -0.620 1.502", "H 4.021 -2.478 0.500", "H -2.618 -0.197 2.002", "H -3.441 -1.133 0.932", "H 0.157 1.246 1.651", "H 0.534 4.690 3.055", "H -2.177 2.877 0.341", "H -2.274 1.335 3.248", "H -2.073 -0.055 3.946", "H 0.656 4.980 5.155", "H 1.829 4.129 4.637", "H -3.600 1.984 -0.891", "H -3.234 1.114 0.331"], "intermediate 1": ["F -0.347 2.772 -0.197", "Si -1.117 1.327 0.538", "Si -0.845 0.106 -1.465", "Si 0.398 -1.868 -1.167", "Si -0.746 -3.467 0.113", "Si -2.786 -3.974 -0.930", "Si -4.077 -2.025 -1.135", "Si -2.892 -0.495 -2.453", "Si -4.366 -1.028 0.966", "Si -2.266 -0.461 1.850", "Si -1.184 -2.514 2.209", "O 2.834 -1.260 2.271", "O 4.248 0.654 1.426", "P 3.547 1.798 0.674", "O 2.971 1.220 -0.649", "O 4.644 2.853 0.415", "O 2.423 2.469 1.491", "O 1.662 3.047 -1.878", "O 3.828 4.651 -1.174", "O 0.193 1.382 1.666", "H -2.337 2.165 0.744", "H -0.121 0.889 -2.514", "H 0.726 -2.437 -2.506", "H 1.698 -1.564 -0.502", "H 0.080 -4.707 0.222", "H -3.524 -4.991 -0.125", "H -2.545 -4.568 -2.276", "H -5.385 -2.352 -1.778", "H -2.617 -1.086 -3.795", "H -3.722 0.724 -2.679", "H -5.135 -1.946 1.857", "H -5.208 0.191 0.785", "H -2.576 0.060 3.228", "H 0.117 -2.304 2.913", "H -1.963 -3.478 3.042", "H 2.519 -1.790 1.519", "H 2.023 -0.950 2.709", "H 3.652 -0.128 1.773", "H 2.441 1.892 -1.218", "H 4.366 3.624 -0.233", "H 1.380 2.858 -2.786", "H 0.843 3.028 -1.323", "H 3.022 4.220 -1.544", "H 4.422 4.787 -1.930", "H 1.476 2.009 1.535", "H 0.245 0.663 2.311"], "saddle 2": ["F -0.718 3.184 -0.716", "Si -1.094 1.774 0.050", "Si -0.715 0.092 -1.542", "Si 0.523 -1.822 -0.963", "Si -0.670 -3.627 -0.042", "Si -2.752 -3.892 -1.086", "Si -3.936 -1.883 -0.838", "Si -2.876 -0.410 -2.318", "Si -3.854 -1.118 1.387", "Si -1.683 -0.880 2.287", "Si -1.073 -3.150 2.219", "O 2.035 -0.726 2.746", "O 3.705 0.347 1.204", "P 3.312 1.658 0.510", "O 2.597 1.306 -0.821", "O 4.618 2.442 0.273", "O 2.385 2.540 1.388", "O 1.787 3.380 -2.110", "O 4.220 4.457 -1.202", "O -0.092 1.902 1.380", "H -2.509 1.944 0.447", "H 0.019 0.778 -2.648", "H 1.148 -2.261 -2.247", "H 1.633 -1.446 -0.051", "H 0.160 -4.852 -0.255", "H -3.476 -5.023 -0.436", "H -2.614 -4.233 -2.531", "H -5.348 -2.074 -1.290", "H -2.790 -1.023 -3.674", "H -3.630 0.869 -2.457", "H -4.746 -2.056 2.143", "H -4.593 0.184 1.389", "H -2.121 -0.758 3.737", "H 0.206 -3.405 2.954", "H -2.036 -4.172 2.742", "H 2.189 -1.681 2.839", "H 1.113 -0.649 2.427", "H 2.995 -0.117 1.823", "H 2.267 2.096 -1.382", "H 4.521 3.288 -0.337", "H 1.649 3.257 -3.063", "H 0.906 3.576 -1.739", "H 3.356 4.234 -1.618", "H 4.851 4.538 -1.935", "H 1.393 2.295 1.397", "H -0.262 1.115 1.959"], "intermediate 2": ["F 0.562 2.211 -2.699", "Si -0.920 2.058 -1.998", "Si -1.703 -0.105 -2.432", "Si -0.045 -1.738 -2.080", "Si -0.227 -2.937 -0.074", "Si -2.431 -3.747 -0.035", "Si -3.890 -1.954 0.367", "Si -3.816 -0.456 -1.443", "Si -3.251 -0.795 2.306", "Si -1.201 0.256 1.839", "Si 0.144 -1.674 1.870", "O 3.549 -1.228 -0.302", "O 2.092 0.833 -0.105", "P 2.685 2.114 0.514", "O 3.885 2.642 -0.304", "O 3.266 1.906 1.925", "O 1.540 3.155 0.553", "O 3.329 2.939 -2.768", "O 1.717 1.463 3.871", "O -0.707 2.418 -0.405", "H -1.710 3.140 -2.629", "H -1.932 -0.056 -3.910", "H -0.198 -2.714 -3.199", "H 1.290 -1.103 -2.249", "H 0.713 -4.095 -0.185", "H -2.586 -4.759 1.049", "H -2.768 -4.424 -1.321", "H -5.293 -2.467 0.439", "H -4.703 -0.953 -2.535", "H -4.353 0.871 -1.026", "H -3.299 -1.760 3.450", "H -4.346 0.189 2.576", "H -0.867 0.778 3.234", "H 1.605 -1.369 1.932", "H -0.090 -2.630 3.001", "H 3.340 -1.698 -1.126", "H 3.314 -1.849 0.408", "H 2.690 -0.009 -0.184", "H 3.701 2.761 -1.318", "H 1.618 2.263 4.413", "H 2.385 2.701 -2.844", "H 3.797 2.304 -3.335", "H 2.602 1.723 2.707", "H 0.806 1.223 3.605", "H 0.634 2.898 0.145", "H -0.929 1.675 0.303"], "saddle 3": ["F 3.712 1.368 -1.376", "Si 2.543 0.268 -1.700", "Si 0.747 1.386 -2.726", "Si -1.315 0.374 -2.191", "Si -2.631 1.413 -0.540", "Si -2.527 3.741 -0.800", "Si -0.307 4.432 -0.484", "Si 0.849 3.710 -2.389", "Si 0.610 3.566 1.500", "Si 0.457 1.218 1.646", "Si -1.873 0.931 1.628", "O 2.148 -0.472 -0.298", "O 2.283 -3.409 2.121", "P 1.073 -3.534 1.158", "O 1.439 -2.954 -0.248", "O -0.044 -2.617 1.786", "O 0.644 -4.963 1.015", "O -1.673 -5.387 0.284", "O -2.296 -2.866 0.311", "O 3.722 -1.345 1.771", "H 3.189 -0.725 -2.594", "H 0.959 1.154 -4.188", "H -2.109 0.339 -3.454", "H -1.057 -1.048 -1.818", "H -4.035 0.951 -0.764", "H -2.999 4.163 -2.151", "H -3.424 4.385 0.202", "H -0.255 5.926 -0.478", "H 2.282 4.118 -2.344", "H 0.246 4.361 -3.588", "H -0.066 4.299 2.616", "H 2.032 4.029 1.534", "H 0.816 0.998 3.100", "H -2.650 1.812 2.556", "H -2.282 -0.463 1.967", "H -2.226 -2.419 -0.550", "H 1.452 0.173 0.428", "H 2.874 -2.560 2.025", "H 1.700 -1.968 -0.279", "H -0.903 -2.606 1.279", "H -2.163 -5.895 0.955", "H -0.655 -5.259 0.616", "H -3.125 -2.550 0.707", "H -2.057 -4.446 0.263", "H 3.633 -0.704 2.495", "H 3.266 -0.929 0.999"], "the products' complex": ["F -2.215 2.322 -0.568", "Si -0.900 2.195 -1.530", "Si -1.040 0.176 -2.724", "Si 0.580 -1.477 -2.304", "Si 0.181 -2.890 -0.475", "Si -1.957 -3.807 -0.812", "Si -3.559 -2.091 -0.712", "Si -3.227 -0.670 -2.550", "Si -3.495 -1.006 1.372", "Si -1.350 -0.342 2.063", "Si 0.171 -2.088 1.729", "O 2.932 3.297 -1.298", "O 3.776 -1.244 0.080", "P 3.168 0.193 0.360", "O 3.964 1.018 -0.700", "O 3.656 0.582 1.792", "O 1.688 0.274 0.222", "O 2.008 1.736 3.339", "O 0.628 3.569 1.914", "O 0.437 2.343 -0.591", "H -0.963 3.400 -2.388", "H -0.845 0.595 -4.145", "H 0.443 -2.383 -3.486", "H 1.949 -0.913 -2.361", "H 1.184 -3.995 -0.561", "H -2.248 -4.830 0.231", "H -2.043 -4.475 -2.141", "H -4.923 -2.682 -0.861", "H -3.509 -1.463 -3.780", "H -4.192 0.464 -2.517", "H -4.023 -1.970 2.379", "H -4.416 0.166 1.354", "H -1.407 0.000 3.514", "H 1.531 -1.777 2.240", "H -0.332 -3.239 2.540", "H 1.986 3.144 -1.076", "H 3.578 1.942 -0.925", "H 3.571 -1.915 0.754", "H 3.226 4.006 -0.705", "H 2.960 1.041 2.408", "H 1.382 1.104 3.725", "H 1.453 2.394 2.837", "H 0.487 3.198 1.016", "H -0.263 3.720 2.265", "H 0.907 1.504 -0.258", "H -0.942 0.876 1.332"], "saddle 4": ["F -0.092 2.397 -1.254", "Si -0.766 1.241 -0.304", "Si -1.250 -0.563 -1.718", "Si 0.204 -2.382 -1.376", "Si -0.586 -4.065 0.060", "Si -2.832 -4.519 -0.440", "Si -4.102 -2.598 0.010", "Si -3.548 -1.049 -1.655", "Si -3.613 -1.722 2.134", "Si -1.339 -1.164 2.375", "Si -0.445 -3.336 2.288", "O 2.966 0.707 -0.197", "O 1.499 3.033 2.160", "P 2.760 3.697 1.512", "O 2.297 4.625 0.351", "O 3.813 2.724 1.087", "O 3.192 4.629 2.711", "O 3.309 4.215 -1.939", "O 2.448 1.659 -2.553", "O 0.500 0.977 0.771", "H -1.896 1.912 0.375", "H -0.950 -0.017 -3.079", "H 0.456 -2.965 -2.727", "H 1.506 -1.848 -0.889", "H 0.234 -5.286 -0.212", "H -3.302 -5.656 0.403", "H -3.003 -4.930 -1.864", "H -5.555 -2.918 -0.139", "H -3.923 -1.583 -2.996", "H -4.285 0.234 -1.471", "H -4.157 -2.713 3.120", "H -4.497 -0.522 2.281", "H -1.346 -0.943 3.879", "H 1.010 -3.351 2.642", "H -1.056 -4.413 3.134", "H 3.393 1.504 0.307", "H 2.043 0.645 0.193", "H 1.117 2.255 1.658", "H 2.707 4.453 -0.586", "H 2.715 1.180 -3.355", "H 3.039 3.320 -2.254", "H 2.958 4.839 -2.596", "H 2.823 1.011 -1.158", "H 1.482 1.760 -2.608", "H 3.903 5.263 2.510", "H 0.170 0.264 1.408"], "intermediate 3": ["F 2.358 -2.794 -0.766", "Si 0.980 -1.831 -0.612", "Si 1.253 -1.020 1.570", "Si 3.543 -0.532 1.781", "Si 4.140 1.070 0.165", "Si 2.879 3.021 0.517", "Si 0.588 2.539 0.314", "Si 0.084 0.967 1.978", "Si 0.229 1.788 -1.878", "Si 1.420 -0.194 -2.231", "Si 3.709 0.299 -2.014", "O -1.552 -2.209 -3.777", "O -1.107 -0.580 -0.388", "P -2.517 -1.033 -0.521", "O -3.540 -0.122 0.254", "O -2.785 -2.477 0.019", "O -3.047 -1.049 -1.996", "O -2.197 -2.873 2.491", "O -3.663 -0.653 3.079", "O -3.408 2.436 -0.082", "H -0.044 -2.860 -0.887", "H 0.872 -2.064 2.572", "H 3.844 0.022 3.132", "H 4.373 -1.756 1.607", "H 5.593 1.392 0.299", "H 3.167 3.568 1.874", "H 3.279 4.057 -0.477", "H -0.191 3.792 0.552", "H -1.373 0.772 2.161", "H 0.602 1.537 3.259", "H 0.793 2.832 -2.787", "H -1.215 1.672 -2.211", "H 1.164 -0.721 -3.606", "H 4.538 -0.906 -2.300", "H 4.115 1.359 -2.980", "H -0.871 -1.619 -4.141", "H -1.053 -2.935 -3.368", "H -2.438 -1.485 -2.680", "H -3.449 0.884 0.117", "H -2.489 -2.660 0.982", "H -2.662 -2.076 2.857", "H -1.259 -2.752 2.709", "H -3.674 -0.373 2.141", "H -3.153 0.037 3.532", "H -2.921 2.654 -0.893", "H -2.917 2.879 0.630"]}, "run_times": ["search by a learned potential (OrbMol-v2) plus a model of solvation (46 atoms): 1,331 s on 32 vCPUs (Intel Xeon).", "convergence of saddles, with the descents to their ends, by B3LYP-D4 in C-PCM water, in PySCF, 12 runs (46 atoms): 397 to 9,899 s each on 32 vCPUs (AMD EPYC, Intel Xeon).", "relaxation of the lowest candidates by B3LYP-D4 in C-PCM water, in PySCF, 8 runs (46 atoms): 511 to 4,122 s each on 32 vCPUs (AMD EPYC, Intel Xeon).", "vibrations by B3LYP-D4 in C-PCM water, in PySCF, 46 runs (26 to 46 atoms): 902 to 4,296 s each on 32 vCPUs (AMD EPYC, Intel Xeon).", "def2-TZVPD single points in PySCF, in four functionals in SMD water, and in ωB97M-V also in C-PCM and a vacuum, 14 runs (46 atoms): 1,775 to 3,116 s each on 16 vCPUs (AMD EPYC, Intel Xeon).", "search by a learned potential (OrbMol-v2) plus a model of solvation, 4 runs (20 to 29 atoms): 46 to 636 s each on 16 vCPUs (AMD EPYC, Intel Xeon).", "relaxation of the lowest candidates by B3LYP-D4 in C-PCM water, in PySCF, 2 runs (26 to 29 atoms): 101 to 587 s each on 16 vCPUs (AMD EPYC, Intel Xeon).", "relaxation of the lowest candidates by B3LYP-D4 in C-PCM water, in PySCF, 2 runs (20 atoms): 146 to 182 s each on 8 vCPUs (AMD EPYC).", "vibrations by B3LYP-D4 in C-PCM water, in PySCF, 2 runs (20 atoms): 343 to 352 s each on 16 vCPUs (AMD EPYC, Intel Xeon).", "def2-TZVPD single points in PySCF, in four functionals in SMD water, and in ωB97M-V also in C-PCM and a vacuum, 3 runs (3 to 20 atoms): 18 to 464 s each on 4 vCPUs (AMD EPYC, Intel Xeon).", "search by a learned potential (OrbMol-v2) plus a model of solvation (3 atoms): 10 s on 4 vCPUs (AMD EPYC).", "relaxation of the lowest candidates by B3LYP-D4 in C-PCM water, in PySCF (3 atoms): 17 s on 4 vCPUs (AMD EPYC).", "vibrations by B3LYP-D4 in C-PCM water, in PySCF (3 atoms): 7 s on 4 vCPUs (AMD EPYC).", "def2-TZVPD single points in PySCF, in four functionals in SMD water, and in ωB97M-V also in C-PCM and a vacuum, 2 runs (26 to 29 atoms): 558 to 860 s each on 8 vCPUs (AMD EPYC)."]}